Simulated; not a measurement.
{"formula": "Fe5Ir4", "space_group": "I4/mmm", "property": "Bader charges", "method": {"name": "r²SCAN, with Bader's analysis of the density", "program": "our DFT code", "known_error": "In our tests on over 100 crystals, our DFT code's and VASP's mean charges of an element differed by 0.01 e in the median, and by about 0.3 e at most, in perchlorates, where our DFT code's match a calculation with all the electrons."}, "notes": ["Sites are numbered by element in the order of the structure's list, and are given only where an element's atoms differ by 0.05 e or more.", "A Bader charge is not an oxidation state: in a salt it's usually smaller, and in an alloy it also counts how the atoms share the space.", "Our own script averages the atoms' charges, and gives any maximum of the density on a bond between two like atoms of a non-metal or metalloid to those atoms.", "Electrons between the atoms, as in an electride, count as an atom's unless the density has a maximum there.", "The values leave out spin–orbit coupling.", "The remaining notes are on the crystal's structure and ground state.", "r²SCAN puts the magnetic metals Cr, Fe and Co too low in energy beside many of their compounds, so one that has been made can seem unstable, most of all where that element is among its competing phases.", "r²SCAN can give a metal moments that are too large, or that the real one lacks, and can choose the wrong order."], "caution": "The crystal's structure or ground state is in some doubt; see the notes after the results.", "values": {"mean_charges_e": {"Fe": 0.54, "Ir": -0.67}, "charges_of_unlike_sites_e": {"Fe1": 0.66, "Fe2": 0.51}, "mean_basin_volumes_Å3": {"Fe": 10.4, "Ir": 16.7}}, "structure": {"cell": {"a": 8.178, "c": 3.552}, "sites": [["Fe", "2a", 0, 0, 0], ["Fe", "8i", 0.3333, 0, 0], ["Ir", "8h", 0.3368, 0.3368, 0]], "relaxed_in": "r²SCAN", "starting_structure": "a calculated one from the Alexandria database"}, "ground_state": {"method": "r²SCAN", "program": "our DFT code", "energy_above_hull_meV_per_atom": 138, "magnetic_order": "antiferromagnetic"}, "notes_on_the_results": {"notes": ["The remaining notes are on the crystal's structure and ground state.", "In its magnetic order, a distortion strains the crystal by up to 0.6% and shifts atoms by up to 0.01 Å, which is averaged out in the structure that is given."]}, "run_times": {"this_property": ["Our DFT code, r²SCAN single point with Bader charges (18 atoms, 400 k-points, spin-polarised): 94 s on 16 vCPUs (AMD EPYC)."]}}